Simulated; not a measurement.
{"subject": "Diffusion of Ta along the coincidence interface of Cu(111) with two sheets of graphene", "series": ["Solutes and the host's own atoms diffusing along the coincidence interface of Cu(111) with two sheets of graphene, in which the moving element changes", "Diffusion of Ta along interfaces of Cu (fcc), in which the liner or cap changes"], "method": "Plane-wave PAW r²SCAN+rVV10, at a cutoff of 450 eV, with no spin–orbit coupling, zero-point energy, tunnelling or entropy. The periodic cell has 136 sites and one defect, 8.7 Å from its images. Its size is fixed, as are the atoms at its second interface, 15.5 Å away through the Cu and 6.6 Å on the other side. The sheets were kept from sliding as a whole. The perfect crystal's cell has 108 sites, and meshes that are about as dense. A learned potential proposed the defect's forms and the hops between them, some of several atoms at once, from 4.5 Å into the Cu, where heights are negative, to 1.0 Å beyond the interface. The guest wasn't tried on the sites of the C or inside that, where it may lie lower. An optimiser of ours then relaxed on r²SCAN+rVV10's forces the forms that might be lowest, and the forms and saddles of the lowest routes, aiming at 0.03 eV/Å, on 6 k-points and with a Gaussian smearing of 0.25 eV. Hops in which atoms pass from site to site in a ring round the cell were left out. Each relaxed hop was traced from end to end, in steps that move no atom by more than about 1 Å, so a short one may have no points but its ends and its top. No frequencies were calculated. Each energy is a single point on 36 k-points, with a search for lower electronic states, extrapolated from a smearing of 0.15 eV. There the program solves a few k-points and interpolates to the rest, and the search's trials take a coarser mesh. The other methods are such single points on r²SCAN+rVV10's deciding structures, on 36 k-points, scaled to their own volume of Cu: rev-vdW-DF2 (390 eV, lengths × 1.0138) and RPBE+D4 (390 eV, lengths × 0.998). Lengths, charges and moments are r²SCAN+rVV10's. A route is a chain of hops that carries Ta on without end, at least partly along the named direction, and its migration barrier is its highest point over that defect's lowest form. A guest and its vacancy or extra atom travel together, within about half the cell's width, so routes on which they part are left out. Each activation energy counts from the lowest state in its own cell, so where the interface binds the mover it can have a higher one than the crystal and still carry more. An activation energy adds the cost of forming that defect from the lowest state of Ta in the same cell, with the host's atoms taken from or given to the perfect crystal.", "known_errors": "In random cases without a gap, a second search, twice as hard and on another potential, changed the easiest direction's value by 0.03 eV on average (2% of the mean value), and by over 0.1 eV in 4 of 32, and the other direction's by 0.02 eV on average (1% of the mean value), and by over 0.1 eV in 3 of 32. In tests, mostly of metals' grain boundaries, a new search in a cell of about twice the area changed the easiest direction's value by 0.15 eV on average (8% of the mean value), and by over 0.1 eV in 7 of 12, and the other direction's by 0.13 eV on average (6% of the mean value), and by over 0.1 eV in 3 of 11. One ordered boundary or interface at 0 K isn't a real one, which is more disordered and has many routes.", "lab_check": "This sort missed its lab check, of activation energies along wires' interfaces. Differences between liners or caps were off by 0.39 eV, or 128% of their measured size. Real liners and caps are often amorphous, and ours are crystals.", "clean_interface": {"method": "r²SCAN+rVV10", "surface_cells_of_wire_and_partner": [12, 13], "angle_between_their_shortest_lattice_vectors_deg": 16.1, "wire_strain_percent": 0, "partner_principal_strains_percent": [-1.5, -1.5], "wire_thickness_A": 15.5, "partner_thickness_A": 6.6, "wire_atoms_in_a_full_layer": 12, "wire_atoms_added_at_the_interface": 0, "wires_outer_layers": [{"atoms": 12, "spacing_from_the_partners_first_layer_A": 3.26}], "pairs_across_the_interface": {"Cu-C": {"shortest_A": 3.28}}, "work_of_separation_J_m2": 0.49, "work_of_parting_one_layer_within_the_wire_J_m2": 3.25, "found_by": "learned potentials' searches over translations and the number of the wire's atoms, with the lowest forms relaxed in r²SCAN+rVV10. The orientation and termination were chosen, and the interface was kept sharp."}, "doubts": ["Some of these results are doubtful; see the notes after them."], "in_the_perfect_crystal": [{"defect": "Ta on a site", "searched": {"PET-MAD": {"starts": 5, "forms": 1}, "r²SCAN+rVV10": {"forms": 1}}, "forms": [{"form": "A", "Ta": {"neighbours_A": {"Cu": [2.58, 2.58, 2.58, 2.58, 2.58, 2.58, 2.58, 2.58, 2.58, 2.58, 2.58, 2.58]}, "next_atom_beyond_those_A": 3.56, "Voronoi_volume_A3": 12.1, "from_the_nearest_Cu_site_A": 0.0, "Bader_charge_e": 1.18, "moment_muB": 0.0}, "over_the_lowest_form_eV": {"r²SCAN+rVV10": 0.0}}], "lowest_form_over_the_lowest_state_of_Ta_here_eV": {"r²SCAN+rVV10": 0.0, "rev-vdW-DF2": 0.0, "RPBE+D4": 0.0}}, {"defect": "Ta in place of Cu, with one Cu vacancy", "searched": {"PET-MAD": {"starts": 20, "forms": 6, "paths": 8}, "r²SCAN+rVV10": {"forms": 6, "paths": 2}}, "forms": [{"form": "A", "Ta": {"neighbours_A": {"Cu": [2.58, 2.58, 2.58, 2.58, 2.58, 2.58, 2.58, 2.58, 2.58, 2.58, 2.59, 2.59]}, "next_atom_beyond_those_A": 3.55, "Voronoi_volume_A3": 12.2, "from_the_nearest_Cu_site_A": 0.01, "Bader_charge_e": 1.18, "moment_muB": 0.0}, "emptiest_Cu_site_before_it_was_emptied": {"neighbours_A": {"Cu": [2.52, 2.52, 2.52, 2.52, 2.52, 2.52, 2.52, 2.52, 2.52, 2.52, 2.52, 2.52]}, "next_atom_beyond_those_A": 3.56, "Voronoi_volume_A3": 11.3}, "nearest_atom_to_that_site_now_A": 2.46, "Ta_to_that_A": 6.65, "over_the_lowest_form_eV": {"r²SCAN+rVV10": 0.0}}, {"form": "B", "Ta": {"neighbours_A": {"Cu": [2.54, 2.54, 2.54, 2.54, 2.57, 2.57, 2.63, 2.63, 2.63, 2.63, 2.67]}, "next_atom_beyond_those_A": 3.37, "Voronoi_volume_A3": 13.4, "from_the_nearest_Cu_site_A": 0.17, "Bader_charge_e": 1.2, "moment_muB": 0.0}, "emptiest_Cu_site_before_it_was_emptied": {"neighbours_A": {"Cu": [2.52, 2.52, 2.52, 2.52, 2.52, 2.52, 2.52, 2.52, 2.52, 2.52, 2.52, 2.52]}, "next_atom_beyond_those_A": 3.56, "Voronoi_volume_A3": 11.3}, "nearest_atom_to_that_site_now_A": 2.35, "Ta_to_that_A": 2.35, "over_the_lowest_form_eV": {"r²SCAN+rVV10": 0.0}}, {"form": "C", "Ta": {"neighbours_A": {"Cu": [2.57, 2.57, 2.57, 2.58, 2.58, 2.58, 2.58, 2.58, 2.58, 2.58, 2.58, 2.58]}, "next_atom_beyond_those_A": 3.55, "Voronoi_volume_A3": 12.1, "from_the_nearest_Cu_site_A": 0.0, "Bader_charge_e": 1.18, "moment_muB": 0.0}, "emptiest_Cu_site_before_it_was_emptied": {"neighbours_A": {"Cu": [2.52, 2.52, 2.52, 2.52, 2.52, 2.52, 2.52, 2.52, 2.52, 2.52, 2.52, 2.52]}, "next_atom_beyond_those_A": 3.56, "Voronoi_volume_A3": 11.3}, "nearest_atom_to_that_site_now_A": 2.47, "Ta_to_that_A": 3.56, "over_the_lowest_form_eV": {"r²SCAN+rVV10": 0.06}}], "lowest_form_over_the_lowest_state_of_Ta_here_eV": {"r²SCAN+rVV10": 1.22, "rev-vdW-DF2": 1.08, "RPBE+D4": 1.6}, "main_hops": [{"hop": 1, "between_forms": ["B", "C"], "atoms_that_move_A": [["Cu", 2.39]], "Cu_at_the_top": {"neighbours_A": {"Cu": [2.32, 2.32, 2.35, 2.35, 2.64, 2.72, 2.78], "Ta": [2.69]}, "next_atom_beyond_those_A": 3.23, "Voronoi_volume_A3": 14.3, "Bader_charge_e": -0.01, "moment_muB": 0.0}, "top_over_its_two_ends_eV": {"r²SCAN+rVV10": [0.71, 0.65]}, "top_over_the_lowest_form_eV": {"r²SCAN+rVV10": 0.71}}, {"hop": 2, "between_forms": ["B", "B"], "atoms_that_move_A": [["Ta", 2.17]], "Ta_at_the_top": {"neighbours_A": {"Cu": [2.44, 2.44, 2.44, 2.44, 2.74, 2.74, 2.74, 2.74]}, "next_atom_beyond_those_A": 3.25, "Voronoi_volume_A3": 14.9, "Bader_charge_e": 1.22, "moment_muB": 0.0}, "top_over_its_two_ends_eV": {"r²SCAN+rVV10": [0.75, 0.75]}, "top_over_the_lowest_form_eV": {"r²SCAN+rVV10": 0.75}}], "lowest_route_in_any_direction": {"hops_in_a_repeat": 5, "repeat_A": 2.52, "highest_hop": 2, "migration_barrier_eV": {"r²SCAN+rVV10": 0.75, "rev-vdW-DF2": 0.76, "RPBE+D4": 0.72}}}, {"defect": "Ta as an interstitial, or on a site beside an interstitial Cu atom", "not_calculated": "The learned potential put this defect's forms, and any routes that it found, over 1 eV above another's."}], "at_the_interface": [{"defect": "Ta on a site", "searched": {"PET-MAD": {"starts": 24, "forms": 8}, "r²SCAN+rVV10": {"forms": 5}}, "forms": [{"form": "A", "Ta": {"height_A": -3.51, "neighbours_A": {"Cu": [2.54, 2.55, 2.55, 2.57, 2.57, 2.57, 2.57, 2.57, 2.57, 2.65, 2.65, 2.65]}, "next_atom_beyond_those_A": 3.44, "Voronoi_volume_A3": 12.2, "from_the_nearest_Cu_site_A": 0.15, "Bader_charge_e": 1.21, "moment_muB": 0.0}, "over_the_lowest_form_eV": {"r²SCAN+rVV10": 0.0}}], "lowest_form_over_the_lowest_state_of_Ta_here_eV": {"r²SCAN+rVV10": 0.0, "rev-vdW-DF2": 0.0, "RPBE+D4": 0.0}}, {"defect": "Ta in place of Cu, with one Cu vacancy", "searched": {"PET-MAD": {"starts": 216, "forms": 184, "paths": 521}, "r²SCAN+rVV10": {"forms": 64, "paths": 18, "further_tops_looked_at": 32}}, "forms": [{"form": "A", "Ta": {"height_A": -3.49, "neighbours_A": {"Cu": [2.52, 2.54, 2.56, 2.56, 2.57, 2.58, 2.58, 2.58, 2.58, 2.65, 2.65, 2.66]}, "next_atom_beyond_those_A": 3.41, "Voronoi_volume_A3": 12.2, "from_the_nearest_Cu_site_A": 0.17, "Bader_charge_e": 1.22, "moment_muB": 0.0}, "emptiest_Cu_site_before_it_was_emptied": {"height_A": -1.63, "neighbours_A": {"Cu": [2.5, 2.5, 2.5, 2.52, 2.52, 2.52, 2.52, 2.52, 2.52]}, "next_atom_beyond_those_A": 3.43, "Voronoi_volume_A3": 14.2}, "nearest_atom_to_that_site_now_A": 2.37, "Ta_to_that_A": 4.25, "over_the_lowest_form_eV": {"r²SCAN+rVV10": 0.0}}, {"form": "B", "Ta": {"height_A": -3.51, "neighbours_A": {"Cu": [2.52, 2.55, 2.55, 2.56, 2.56, 2.58, 2.58, 2.58, 2.58, 2.64, 2.65, 2.66]}, "next_atom_beyond_those_A": 3.43, "Voronoi_volume_A3": 12.2, "from_the_nearest_Cu_site_A": 0.16, "Bader_charge_e": 1.22, "moment_muB": 0.0}, "emptiest_Cu_site_before_it_was_emptied": {"height_A": -1.63, "neighbours_A": {"Cu": [2.5, 2.5, 2.5, 2.51, 2.52, 2.52, 2.52, 2.52, 2.52]}, "next_atom_beyond_those_A": 3.35, "Voronoi_volume_A3": 14.2}, "nearest_atom_to_that_site_now_A": 2.38, "Ta_to_that_A": 4.26, "over_the_lowest_form_eV": {"r²SCAN+rVV10": 0.02}}, {"form": "C", "Ta": {"height_A": -3.5, "neighbours_A": {"Cu": [2.51, 2.52, 2.52, 2.53, 2.6, 2.6, 2.64, 2.65, 2.66, 2.71, 2.73]}, "next_atom_beyond_those_A": 3.1, "Voronoi_volume_A3": 13.5, "from_the_nearest_Cu_site_A": 0.27, "Bader_charge_e": 1.23, "moment_muB": 0.0}, "emptiest_Cu_site_before_it_was_emptied": {"height_A": -3.66, "neighbours_A": {"Cu": [2.5, 2.5, 2.5, 2.51, 2.51, 2.51, 2.52, 2.52, 2.52, 2.52, 2.52, 2.52]}, "next_atom_beyond_those_A": 3.55, "Voronoi_volume_A3": 11.2}, "nearest_atom_to_that_site_now_A": 2.29, "Ta_to_that_A": 2.3, "over_the_lowest_form_eV": {"r²SCAN+rVV10": 0.05}}, {"form": "D", "Ta": {"height_A": -3.5, "neighbours_A": {"Cu": [2.52, 2.52, 2.52, 2.53, 2.6, 2.6, 2.64, 2.65, 2.66, 2.71, 2.73]}, "next_atom_beyond_those_A": 3.1, "Voronoi_volume_A3": 13.5, "from_the_nearest_Cu_site_A": 0.27, "Bader_charge_e": 1.23, "moment_muB": 0.0}, "emptiest_Cu_site_before_it_was_emptied": {"height_A": -3.66, "neighbours_A": {"Cu": [2.5, 2.5, 2.5, 2.51, 2.51, 2.51, 2.52, 2.52, 2.52, 2.52, 2.52, 2.52]}, "next_atom_beyond_those_A": 3.55, "Voronoi_volume_A3": 11.2}, "nearest_atom_to_that_site_now_A": 2.29, "Ta_to_that_A": 2.3, "over_the_lowest_form_eV": {"r²SCAN+rVV10": 0.05}}, {"form": "E", "Ta": {"height_A": -3.53, "neighbours_A": {"Cu": [2.54, 2.54, 2.54, 2.57, 2.57, 2.58, 2.58, 2.58, 2.59, 2.64, 2.64, 2.64]}, "next_atom_beyond_those_A": 3.45, "Voronoi_volume_A3": 12.2, "from_the_nearest_Cu_site_A": 0.13, "Bader_charge_e": 1.22, "moment_muB": 0.0}, "emptiest_Cu_site_before_it_was_emptied": {"height_A": -3.66, "neighbours_A": {"Cu": [2.5, 2.5, 2.5, 2.51, 2.51, 2.51, 2.52, 2.52, 2.52, 2.52, 2.52, 2.52]}, "next_atom_beyond_those_A": 3.55, "Voronoi_volume_A3": 11.2}, "nearest_atom_to_that_site_now_A": 2.43, "Ta_to_that_A": 4.36, "over_the_lowest_form_eV": {"r²SCAN+rVV10": 0.13}}], "lowest_form_over_the_lowest_state_of_Ta_here_eV": {"r²SCAN+rVV10": 0.89, "rev-vdW-DF2": 0.78, "RPBE+D4": 1.09}, "main_hops": [{"hop": 1, "between_forms": ["D", "C"], "atoms_that_move_A": [["Ta", 2.07]], "Ta_at_the_top": {"height_A": -3.19, "neighbours_A": {"Cu": [2.4, 2.47, 2.53, 2.66, 2.68, 2.68, 2.78, 2.8, 3.03, 3.03]}, "next_atom_beyond_those_A": 3.14, "Voronoi_volume_A3": 15.2, "Bader_charge_e": 1.29, "moment_muB": 0.0}, "top_over_its_two_ends_eV": {"r²SCAN+rVV10": [0.34, 0.34]}, "top_over_the_lowest_form_eV": {"r²SCAN+rVV10": 0.39}}, {"hop": 2, "between_forms": ["A", "one that isn't listed"], "atoms_that_move_A": [["Cu", 2.38]], "Cu_at_the_top": {"height_A": -2.61, "neighbours_A": {"Cu": [2.34, 2.34, 2.34, 2.36, 2.65, 2.66, 2.72, 2.72]}, "next_atom_beyond_those_A": 3.18, "Voronoi_volume_A3": 14.9, "Bader_charge_e": 0.04, "moment_muB": 0.0}, "top_over_the_lowest_form_eV": {"r²SCAN+rVV10": 0.58}}, {"hop": 3, "between_forms": ["one that isn't listed", "one that isn't listed"], "atoms_that_move_A": [["Cu", 2.39]], "Cu_at_the_top": {"height_A": -2.62, "neighbours_A": {"Cu": [2.34, 2.34, 2.34, 2.36, 2.64, 2.66, 2.72, 2.73]}, "next_atom_beyond_those_A": 3.18, "Voronoi_volume_A3": 14.9, "Bader_charge_e": 0.04, "moment_muB": 0.0}, "top_over_the_lowest_form_eV": {"r²SCAN+rVV10": 0.59}}, {"hop": 4, "between_forms": ["one that isn't listed", "E"], "atoms_that_move_A": [["Cu", 2.38]], "Cu_at_the_top": {"height_A": -2.61, "neighbours_A": {"Cu": [2.34, 2.34, 2.34, 2.36, 2.65, 2.66, 2.72, 2.72]}, "next_atom_beyond_those_A": 3.18, "Voronoi_volume_A3": 15.0, "Bader_charge_e": 0.04, "moment_muB": -0.0}, "top_over_the_lowest_form_eV": {"r²SCAN+rVV10": 0.59}}, {"hop": 5, "between_forms": ["B", "E"], "atoms_that_move_A": [["Cu", 2.39]], "Cu_at_the_top": {"height_A": -2.62, "neighbours_A": {"Cu": [2.34, 2.34, 2.34, 2.36, 2.64, 2.66, 2.72, 2.72]}, "next_atom_beyond_those_A": 3.18, "Voronoi_volume_A3": 14.9, "Bader_charge_e": 0.04, "moment_muB": 0.0}, "top_over_its_two_ends_eV": {"r²SCAN+rVV10": [0.58, 0.47]}, "top_over_the_lowest_form_eV": {"r²SCAN+rVV10": 0.6}}], "lowest_route_along_[-101]": {"hops_in_a_repeat": 30, "repeat_A": {"[-101]": 7.55, "[1-21]": 4.36}, "highest_hop": 5, "migration_barrier_eV": {"r²SCAN+rVV10": 0.6, "rev-vdW-DF2": 0.53, "RPBE+D4": 0.68}}, "lowest_route_along_[1-21]": {"hops_in_a_repeat": 30, "repeat_A": {"[-101]": 7.55, "[1-21]": 4.36}, "highest_hop": 5, "migration_barrier_eV": {"r²SCAN+rVV10": 0.6, "rev-vdW-DF2": 0.53, "RPBE+D4": 0.68}}}, {"defect": "Ta as an interstitial, or on a site beside an interstitial Cu atom", "searched": {"PET-MAD": {"starts": 157, "forms": 96, "paths": 1020}, "r²SCAN+rVV10": {"forms": 17, "paths": 3, "further_tops_looked_at": 15}}, "forms": [{"form": "A", "Ta": {"height_A": -3.53, "neighbours_A": {"Cu": [2.54, 2.54, 2.55, 2.57, 2.57, 2.57, 2.57, 2.57, 2.58, 2.66, 2.67, 2.67]}, "next_atom_beyond_those_A": 3.35, "Voronoi_volume_A3": 12.2, "from_the_nearest_Cu_site_A": 0.13, "Bader_charge_e": 1.22, "moment_muB": -0.0}, "Cu_atom_farthest_off_a_site": {"height_A": 0.02, "neighbours_A": {"C": [2.17, 2.19, 2.32, 2.34, 2.47, 2.48], "Cu": [2.31, 2.33, 2.36]}, "next_atom_beyond_those_A": 3.09, "Voronoi_volume_A3": 13.2, "from_the_nearest_Cu_site_A": 2.15}, "Ta_to_that_A": 5.59, "host_atoms_well_off_their_sites": 1, "over_the_lowest_form_eV": {"r²SCAN+rVV10": 0.0}}, {"form": "B", "Ta": {"height_A": -0.06, "neighbours_A": {"Cu": [2.32, 2.49, 2.59, 2.77], "C": [2.34, 2.36, 2.36, 2.36, 2.37, 2.38]}, "next_atom_beyond_those_A": 3.15, "Voronoi_volume_A3": 13.7, "from_the_nearest_Cu_site_A": 1.75, "Bader_charge_e": 1.33, "moment_muB": 0.0}, "over_the_lowest_form_eV": {"r²SCAN+rVV10": 0.73}}, {"form": "C", "Ta": {"height_A": -0.04, "neighbours_A": {"C": [2.35, 2.35, 2.35, 2.36, 2.36, 2.36], "Cu": [2.41, 2.41, 2.42]}, "next_atom_beyond_those_A": 3.2, "Voronoi_volume_A3": 13.7, "from_the_nearest_Cu_site_A": 2.14, "Bader_charge_e": 1.35, "moment_muB": 0.0}, "over_the_lowest_form_eV": {"r²SCAN+rVV10": 0.73}}], "lowest_form_over_the_lowest_state_of_Ta_here_eV": {"r²SCAN+rVV10": 0.87, "rev-vdW-DF2": 0.81, "RPBE+D4": 1.39}, "main_hops": [{"hop": 1, "between_forms": ["one that isn't listed", "one that isn't listed"], "atoms_that_move_A": [["Ta", 2.42]], "Ta_at_the_top": {"height_A": -0.07, "neighbours_A": {"C": [2.24, 2.25, 2.57, 2.62, 2.71, 2.75], "Cu": [2.34, 2.4, 2.59, 2.67]}, "next_atom_beyond_those_A": 3.01, "Voronoi_volume_A3": 14.4, "Bader_charge_e": 1.27, "moment_muB": 0.42}, "top_over_the_lowest_form_eV": {"r²SCAN+rVV10": 1.28}}, {"hop": 2, "between_forms": ["B", "one that isn't listed"], "atoms_that_move_A": [["Ta", 2.46]], "Ta_at_the_top": {"height_A": -0.11, "neighbours_A": {"C": [2.24, 2.26, 2.58, 2.66, 2.7, 2.79], "Cu": [2.33, 2.43, 2.48]}, "next_atom_beyond_those_A": 2.85, "Voronoi_volume_A3": 14.4, "Bader_charge_e": 1.26, "moment_muB": 0.36}, "top_over_the_lowest_form_eV": {"r²SCAN+rVV10": 1.33}}, {"hop": 3, "between_forms": ["C", "B"], "atoms_that_move_A": [["Ta", 2.45]], "Ta_at_the_top": {"height_A": -0.12, "neighbours_A": {"C": [2.22, 2.32, 2.51, 2.58, 2.83], "Cu": [2.36, 2.39, 2.43]}, "next_atom_beyond_those_A": 2.92, "Voronoi_volume_A3": 14.5, "Bader_charge_e": 1.27, "moment_muB": 0.26}, "top_over_its_two_ends_eV": {"r²SCAN+rVV10": [0.64, 0.64]}, "top_over_the_lowest_form_eV": {"r²SCAN+rVV10": 1.37}}], "lowest_route_along_[-101]": {"hops_in_a_repeat": 5, "repeat_A": {"[-101]": 7.55, "[1-21]": 4.36}, "highest_hop": 3, "migration_barrier_eV": {"r²SCAN+rVV10": 1.37, "rev-vdW-DF2": 1.35, "RPBE+D4": 1.0}}, "lowest_route_along_[1-21]": {"hops_in_a_repeat": 5, "repeat_A": {"[-101]": 7.55, "[1-21]": 4.36}, "highest_hop": 3, "migration_barrier_eV": {"r²SCAN+rVV10": 1.37, "rev-vdW-DF2": 1.35, "RPBE+D4": 1.0}}}], "result": {"in the perfect crystal": {"carried_in_r²SCAN+rVV10_by": "Ta in place of Cu, with one Cu vacancy", "activation_energy_eV": {"r²SCAN+rVV10": 1.97, "rev-vdW-DF2": 1.84, "RPBE+D4": 2.32}}, "along [-101]": {"carried_in_r²SCAN+rVV10_by": "Ta in place of Cu, with one Cu vacancy", "activation_energy_eV": {"r²SCAN+rVV10": 1.49, "rev-vdW-DF2": 1.31, "RPBE+D4": 1.77}}, "along [1-21]": {"carried_in_r²SCAN+rVV10_by": "Ta in place of Cu, with one Cu vacancy", "activation_energy_eV": {"r²SCAN+rVV10": 1.49, "rev-vdW-DF2": 1.31, "RPBE+D4": 1.77}}, "segregation_energy_eV_negative_if_bound": {"r²SCAN+rVV10": 0.0, "rev-vdW-DF2": -0.01, "RPBE+D4": -0.16}, "easiest_top_over_the_lowest_state_in_the_perfect_crystal_eV": {"r²SCAN+rVV10": 1.49, "rev-vdW-DF2": 1.3, "RPBE+D4": 1.62}, "easiest_direction_less_the_perfect_crystal_eV": {"r²SCAN+rVV10": -0.48, "rev-vdW-DF2": -0.53, "RPBE+D4": -0.54}, "agreement": "The methods agree on the sign. In r²SCAN+rVV10, rev-vdW-DF2 and RPBE+D4 the activation energy is lower along the interface. They span 0.06 eV, or 11% of the largest.", "with_the_segregation_energy_counted": {"about": "That difference plus the segregation energy is the change in the activation energy of the flux of Ta, while it's dilute and in equilibrium with the perfect crystal. A strongly bound one soon fills its sites, and then gains less.", "easiest_direction_less_the_perfect_crystal_eV": {"r²SCAN+rVV10": -0.48, "rev-vdW-DF2": -0.54, "RPBE+D4": -0.7}, "agreement": "The methods agree on the sign. In r²SCAN+rVV10, rev-vdW-DF2 and RPBE+D4 that flux has a lower activation energy along the interface. They span 0.22 eV, or 31% of the largest."}, "log10_rates": {"about": "The common logarithm of (kT/h) exp(−E/kT), per second, with that activation energy as E. The prefactor is assumed, and entropies and correlation are left out, so it may be off by a few powers of ten.", "at_100_C": {"easiest direction": {"r²SCAN+rVV10": -7.2, "rev-vdW-DF2": -4.8, "RPBE+D4": -11.0, "spread": 6.2}, "perfect crystal": {"r²SCAN+rVV10": -13.7, "rev-vdW-DF2": -12.0, "RPBE+D4": -18.4, "spread": 6.4}}, "at_400_C": {"easiest direction": {"r²SCAN+rVV10": 2.0, "rev-vdW-DF2": 3.3, "RPBE+D4": -0.1, "spread": 3.4}, "perfect crystal": {"r²SCAN+rVV10": -1.6, "rev-vdW-DF2": -0.6, "RPBE+D4": -4.2, "spread": 3.6}}}}, "structures": {"of": "Ta in place of Cu, with one Cu vacancy, at the interface, relaxed in r²SCAN+rVV10", "cell_A": [[7.5521, 4.3602, 0.0], [-7.5521, 4.3602, 0.0], [0.0, 0.0, 22.0995]], "interface_at_z_A": 11.05, "symbols": "C C C C C C C C C C C C C C C C C C C C C C C C C C Cu Cu Cu Cu Cu Cu Cu Cu Cu Cu Cu Cu C C C C C C C C C C C C C C C C C C C C C C C C C C Cu Cu Cu Cu Cu Cu Cu Cu Cu Cu Cu Cu Cu Cu Cu Cu Cu Cu Cu Cu Cu Cu Cu Cu Cu Cu Cu Cu Cu Cu Cu Cu Cu Cu Cu Cu Cu Cu Cu Cu Cu Cu Cu Cu Cu Cu Cu Cu Cu Cu Cu Cu Cu Cu Cu Cu Cu Cu Cu Cu Cu Cu Cu Cu Cu Cu Cu Cu Cu Cu Ta", "lowest_form_A": [[5.22, 5.0, 16.0], [4.83, 3.66, 16.0], [2.9, 5.67, 15.99], [2.51, 4.33, 15.99], [3.48, 3.32, 15.99], [3.09, 1.98, 15.99], [0.57, 6.34, 15.98], [0.19, 5.0, 15.98], [1.15, 3.99, 15.98], [0.77, 2.65, 15.99], [1.73, 1.64, 15.99], [1.35, 0.3, 15.99], [5.8, 2.65, 15.99], [5.41, 1.31, 15.99], [6.38, 0.3, 15.98], [6.0, -1.04, 15.99], [6.96, -2.05, 15.99], [6.58, -3.39, 16.0], [7.54, 4.33, 15.99], [7.16, 2.98, 15.99], [4.06, 0.97, 15.99], [3.67, -0.37, 15.99], [4.64, -1.38, 15.99], [4.25, 6.0, 16.0], [2.32, -0.7, 15.99], [1.93, 6.67, 15.99], [3.96, 5.72, 19.25], [2.7, -0.82, 19.25], [0.18, 7.9, 19.25], [6.48, -3.0, 19.25], [5.22, -0.82, 19.25], [1.45, 1.36, 19.25], [0.19, 3.54, 19.26], [6.48, 1.36, 19.26], [3.96, 1.36, 19.25], [2.7, 3.54, 19.25], [1.44, 5.73, 19.26], [5.22, 3.54, 19.25], [5.22, 5.0, 12.66], [3.86, 4.66, 12.66], [2.9, 5.67, 12.69], [1.54, 5.33, 12.69], [3.47, 3.32, 12.66], [2.12, 2.98, 12.69], [0.57, 6.34, 12.68], [6.77, 1.64, 12.66], [1.15, 3.99, 12.69], [7.35, -0.71, 12.7], [1.73, 1.64, 12.7], [0.38, 1.31, 12.7], [5.8, 2.65, 12.64], [4.44, 2.31, 12.65], [6.38, 0.3, 12.69], [5.02, -0.04, 12.69], [6.96, -2.05, 12.7], [5.61, -2.38, 12.69], [7.54, 4.32, 12.68], [6.19, 3.99, 12.65], [4.06, 0.97, 12.68], [2.7, 0.64, 12.7], [4.64, -1.38, 12.69], [3.28, -1.71, 12.7], [2.31, -0.71, 12.7], [0.96, 7.68, 12.69], [5.22, 5.0, 21.29], [3.96, -1.54, 21.28], [1.44, 7.18, 21.29], [0.18, 0.64, 21.29], [6.48, -1.54, 21.29], [2.7, 0.64, 21.29], [1.44, 2.82, 21.29], [0.18, 5.0, 21.29], [5.22, 0.64, 21.29], [3.96, 2.82, 21.29], [2.7, 5.0, 21.29], [6.48, 2.82, 21.29], [6.48, 4.27, 1.23], [5.22, -2.26, 1.24], [2.71, 6.46, 1.23], [1.44, -0.09, 1.24], [0.18, 2.09, 1.24], [3.96, -0.08, 1.24], [2.7, 2.1, 1.23], [1.44, 4.27, 1.24], [6.48, -0.08, 1.24], [5.22, 2.1, 1.24], [3.96, 4.27, 1.24], [0.18, 6.45, 1.24], [0.18, 7.9, 3.3], [6.48, -3.0, 3.28], [3.97, 5.73, 3.29], [2.7, -0.81, 3.29], [1.44, 1.37, 3.29], [5.22, -0.81, 3.29], [3.95, 1.38, 3.29], [2.7, 3.55, 3.3], [0.18, 3.55, 3.29], [6.48, 1.37, 3.3], [5.22, 3.54, 3.3], [1.45, 5.73, 3.28], [1.45, 7.18, 5.34], [0.17, 0.63, 5.34], [5.22, 4.99, 5.35], [3.96, -1.53, 5.34], [2.69, 0.65, 5.34], [6.47, -1.54, 5.34], [5.2, 0.66, 5.35], [3.96, 2.82, 5.36], [1.44, 2.83, 5.35], [0.19, 5.01, 5.34], [6.47, 2.82, 5.37], [2.71, 5.01, 5.34], [2.69, 6.46, 7.39], [1.44, -0.08, 7.38], [6.46, 4.28, 7.44], [5.18, -2.3, 7.4], [3.91, -0.09, 7.39], [0.22, 2.06, 7.39], [5.2, 2.18, 7.48], [2.72, 2.1, 7.4], [1.49, 4.27, 7.41], [0.19, 6.51, 7.42], [3.97, 4.28, 7.41], [3.93, 5.73, 9.41], [2.67, -0.83, 9.44], [0.2, 7.95, 9.42], [6.49, -2.94, 9.4], [5.18, -0.83, 9.61], [1.47, 1.36, 9.44], [0.23, 3.54, 9.61], [6.48, 1.41, 9.6], [3.96, 1.33, 9.42], [2.74, 3.53, 9.42], [1.44, 5.72, 9.44], [6.47, -0.07, 7.56]], "top_of_the_easiest_route_A": [[5.22, 5.0, 16.0], [4.83, 3.66, 16.0], [2.9, 5.67, 15.99], [2.51, 4.33, 15.99], [3.48, 3.32, 15.99], [3.09, 1.98, 15.99], [0.57, 6.34, 15.98], [0.19, 5.0, 15.98], [1.15, 3.99, 15.98], [0.77, 2.65, 15.99], [1.73, 1.64, 15.99], [1.35, 0.3, 15.99], [5.8, 2.65, 15.99], [5.41, 1.31, 15.99], [6.38, 0.3, 15.98], [6.0, -1.04, 15.99], [6.96, -2.05, 15.99], [6.58, -3.39, 16.0], [7.54, 4.33, 15.99], [7.16, 2.98, 15.99], [4.06, 0.97, 15.99], [3.67, -0.37, 15.99], [4.64, -1.38, 15.99], [4.25, 6.0, 16.0], [2.32, -0.7, 15.99], [1.93, 6.67, 15.99], [3.96, 5.72, 19.25], [2.7, -0.82, 19.25], [0.18, 7.9, 19.25], [6.48, -3.0, 19.25], [5.22, -0.82, 19.25], [1.45, 1.36, 19.25], [0.19, 3.54, 19.26], [6.48, 1.36, 19.26], [3.96, 1.36, 19.25], [2.7, 3.54, 19.25], [1.44, 5.73, 19.26], [5.22, 3.54, 19.25], [5.22, 5.0, 12.71], [3.87, 4.66, 12.71], [2.9, 5.67, 12.69], [1.54, 5.33, 12.69], [3.48, 3.32, 12.71], [2.12, 2.99, 12.69], [0.57, 6.34, 12.7], [6.77, 1.64, 12.7], [1.16, 3.99, 12.69], [7.35, -0.7, 12.67], [1.74, 1.64, 12.69], [0.38, 1.31, 12.69], [5.8, 2.65, 12.71], [4.45, 2.31, 12.7], [6.38, 0.3, 12.67], [5.03, -0.03, 12.67], [6.96, -2.04, 12.68], [5.61, -2.38, 12.68], [7.54, 4.33, 12.71], [6.19, 3.99, 12.72], [4.06, 0.97, 12.68], [2.7, 0.64, 12.69], [4.64, -1.37, 12.67], [3.29, -1.71, 12.68], [2.32, -0.7, 12.69], [0.96, 7.68, 12.7], [5.22, 4.99, 21.29], [3.96, -1.54, 21.28], [1.45, 7.18, 21.29], [0.19, 0.63, 21.29], [6.48, -1.55, 21.29], [2.7, 0.63, 21.28], [1.44, 2.81, 21.28], [0.19, 5.0, 21.29], [5.22, 0.64, 21.28], [3.96, 2.82, 21.28], [2.71, 5.0, 21.29], [6.48, 2.82, 21.28], [6.49, 4.27, 1.24], [5.22, -2.27, 1.24], [2.72, 6.45, 1.24], [1.46, -0.09, 1.23], [0.19, 2.09, 1.24], [3.97, -0.09, 1.23], [2.71, 2.09, 1.23], [1.45, 4.27, 1.23], [6.48, -0.09, 1.23], [5.23, 2.1, 1.22], [3.97, 4.27, 1.25], [0.2, 6.45, 1.23], [0.21, 7.9, 3.3], [6.48, -3.0, 3.3], [3.97, 5.72, 3.32], [2.72, -0.81, 3.28], [1.45, 1.36, 3.28], [5.22, -0.82, 3.29], [3.98, 1.38, 3.26], [2.7, 3.54, 3.3], [0.19, 3.54, 3.28], [6.5, 1.38, 3.27], [5.24, 3.55, 3.3], [1.47, 5.72, 3.28], [1.48, 7.16, 5.35], [0.18, 0.63, 5.35], [5.22, 5.01, 5.39], [3.99, -1.55, 5.37], [2.72, 0.65, 5.3], [6.46, -1.55, 5.35], [5.24, 0.66, 5.29], [3.98, 2.83, 5.34], [1.42, 2.8, 5.35], [0.21, 4.99, 5.3], [6.51, 2.82, 5.35], [2.72, 4.99, 5.37], [2.86, 6.4, 7.45], [6.43, 4.25, 7.42], [5.25, -1.7, 8.43], [4.02, -0.05, 7.31], [0.07, 2.09, 7.41], [6.51, -0.06, 7.3], [5.24, 2.08, 7.37], [2.71, 2.12, 7.37], [1.46, 4.24, 7.39], [0.21, 6.39, 7.4], [3.99, 4.25, 7.43], [3.95, 5.45, 9.58], [2.86, -0.97, 9.52], [0.23, 7.7, 9.59], [6.59, -3.27, 9.52], [1.48, 1.26, 9.66], [0.13, 3.43, 9.38], [6.46, 1.22, 9.38], [3.96, 1.26, 9.37], [2.67, 3.41, 9.45], [1.46, 5.59, 9.43], [5.23, 3.37, 9.46], [1.47, -0.1, 7.55]]}, "notes_on_the_results": {"doubts": ["For Ta as an interstitial, or on a site beside an interstitial Cu atom, at the interface: in RPBE+D4, the program warns that its dispersion energy at its lowest form may not compare with other structures'.", "For Ta as an interstitial, or on a site beside an interstitial Cu atom, at the interface: in RPBE+D4, the program warns that its dispersion energy at its highest point along [-101] may not compare with other structures'.", "For Ta as an interstitial, or on a site beside an interstitial Cu atom, at the interface: in RPBE+D4, the program warns that its dispersion energy at its highest point along [1-21] may not compare with other structures'."]}, "run_times": ["r²SCAN+rVV10 stresses of the perfect crystal, for its lattice, in the DFT code (1 atoms): 5 s on 16 vCPUs (AMD EPYC).", "search for forms and paths on the learned potential PET-MAD, 21 runs (107 to 137 atoms): 2 to 3,401 s each on 8 vCPUs (AMD EPYC, Intel Xeon).", "search for forms and paths on the learned potential PET-MAD, 2 runs (135 to 137 atoms): 1,574 to 7,491 s each on 16 vCPUs (AMD EPYC, Intel Xeon).", "force constants on the learned potential PET-MAD, from which DFT's optimiser starts, 30 runs (135 to 137 atoms): 43 to 251 s each on 8 vCPUs (AMD EPYC, Intel Xeon).", "r²SCAN+rVV10 relaxations of forms, paths and saddles in the DFT code, 32 runs (135 to 137 atoms): 18 to 261 s each on one H100.", "r²SCAN+rVV10 single point, with a search for lower electronic states, in the DFT code, 23 runs (107 to 137 atoms): 27 to 42 s each on one H100.", "rev-vdW-DF2 stresses of the perfect crystal, for its lattice, in the DFT code (1 atoms): 6 s on 16 vCPUs (AMD EPYC).", "rev-vdW-DF2 single point, with a search for lower electronic states, in the DFT code, 13 runs (107 to 137 atoms): 22 to 33 s each on one H100.", "RPBE+D4 stresses of the perfect crystal, for its lattice, in the DFT code (1 atoms): 6 s on 16 vCPUs (AMD EPYC).", "RPBE+D4 single point, with a search for lower electronic states, in the DFT code, 13 runs (107 to 137 atoms): 21 to 30 s each on one H100.", "r²SCAN+rVV10 single point, with a search for lower electronic states, in the DFT code, 2 runs (108 to 136 atoms): 32 to 34 s each on one H200.", "rev-vdW-DF2 single point, with a search for lower electronic states, in the DFT code (136 atoms): 27 s on one H200.", "RPBE+D4 single point, with a search for lower electronic states, in the DFT code (136 atoms): 23 s on one H200.", "r²SCAN+rVV10 relaxations of forms, paths and saddles in the DFT code, 8 runs (107 to 108 atoms): 440 to 1,314 s each on 8 vCPUs (AMD EPYC 9755).", "rev-vdW-DF2 single point, with a search for lower electronic states, in the DFT code (108 atoms): 473 s on 8 vCPUs (AMD EPYC).", "RPBE+D4 single point, with a search for lower electronic states, in the DFT code (108 atoms): 356 s on 8 vCPUs (AMD EPYC)."]}